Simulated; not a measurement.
{"formula": "ScHfFeRh", "space_group": "P4mm", "property": "magnetic ground state among collinear orders", "method": {"name": "r²SCAN", "program": "dft", "known_error": "On metals of V to Ni other than oxides and halides in our tests, it told rightly whether a magnet has a net moment or is an antiferromagnet in 82 of 96, made strong magnets' net moments 14% too large on average, and gave moments to 13 of 22 that have no magnetic order. Its competing phases and elements may have used any of our builds. Put on one zero, their energies agreed within 0.13 meV per atom in nine of ten, but about one magnetic run in fifty ended in another state."}, "notes": ["The moments are spins alone, and a site's is that within a sphere whose radius is about 0.4 of its atom's shortest bond.", "The values with spin–orbit coupling rest on a further run, with no atom moved and the spins started along c. All the others leave it out.", "r²SCAN puts the magnetic metals Cr, Fe and Co too low in energy beside many of their compounds, so one that has been made can seem unstable, most of all where that element is among its competing phases.", "Plain r²SCAN's moments in the antiferromagnetic metals that we tested were about right where the measured ones are large, but 1 to 2 μB too high where those are about 2 μB or less. Plain r²SCAN also gives moments, small or large, to many metals that have no magnetic order."], "caution": "Some of these results are doubtful; see the notes after them.", "structure": {"cell": {"a": 3.165, "c": 6.427}, "sites": [["Sc", "1a", 0, 0, 0], ["Hf", "1a", 0, 0, 0.4787], ["Fe", "1b", 0.5, 0.5, 0.2509], ["Rh", "1b", 0.5, 0.5, 0.7379]], "relaxed_in": "r²SCAN", "starting_structure": "a calculated one from the Alexandria database"}, "values": {"magnetic_order": "antiferromagnetic", "kind_of_order_is_decided_in_this_method": true, "net_moment_μB_per_formula_unit": 0.0, "site_moments_μB": {"Fe": [0.93, -0.93], "Rh": [0.12, -0.12]}, "with_spin_orbit": {"sizes_of_spin_moments_μB": {"Fe": 0.83}}, "without_it_on_the_same_k_points": {"sizes_of_spin_moments_μB": {"Fe": 0.83}}, "list_of_orders": [{"order": "the ground state's order (spins opposed in half of the Fe–Fe pairs at 3.17 Å, all at 4.48 Å and none at 6.40 Å)", "energy_meV_per_magnetic_atom": -10.1}, {"order": "spins opposed in half of the Fe–Fe pairs at 3.17 Å, half at 4.48 Å and none at 6.40 Å (0.6 μB on Fe)", "energy_meV_per_magnetic_atom": -1.0}, {"order": "spins opposed in none of the Fe–Fe pairs at 3.17 Å, none at 4.48 Å and all at 6.40 Å", "energy_meV_per_magnetic_atom": -0.5}, {"order": "parallel spins on Fe", "energy_meV_per_magnetic_atom": 0}]}, "ground_state": {"method": "r²SCAN", "program": "dft", "energy_above_hull_meV_per_atom": 86}, "notes_on_the_results": {"notes": ["By their coarse meshes of k-points, the list's energies can be several meV off.", "Spins are opposed in half of the Fe–Fe pairs at 3.16 Å and in all at 4.48 Å. The spins form alternating (100) layers, 3.2 Å apart.", "This is the lowest state found from 12 collinear starts. The list's distances and energies, per Fe, are from rougher runs with fewer k-points, on the structure relaxed from parallel spins. With the two compared states relaxed and with the full k-points, this state lies 8.0 meV per Fe below the state whose large Fe spins are parallel. The list leaves out further states, from +1.6 up."]}}